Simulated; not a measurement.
{"formula": "AuAsSe", "space_group": "P2_1/c", "property": "Bader charges", "method": {"name": "r²SCAN+rVV10, with Bader's analysis of the density", "program": "our DFT code", "known_error": "In our tests on over 100 crystals, our DFT code's and VASP's mean charges of an element differed by 0.01 e in the median, and by about 0.3 e at most, in perchlorates, where our DFT code's match a calculation with all the electrons."}, "notes": ["A Bader charge is not an oxidation state: in a salt it's usually smaller, and in an alloy it also counts how the atoms share the space.", "Our own script averages the atoms' charges, and gives any maximum of the density on a bond between two like atoms of a non-metal or metalloid to those atoms.", "The values leave out spin–orbit coupling.", "The remaining notes are on the crystal's structure and ground state.", "The crystal lies 21 meV per atom above another structure of this formula, one from our own calculations in space group Pbca."], "caution": "The crystal's structure or ground state is in some doubt; see the notes after the results.", "structure": {"cell": {"a": 5.953, "b": 5.761, "c": 8.699, "beta": 109.8}, "sites": [["Au", "4e", 0.241, 0.0111, 0.2474], ["As", "4e", 0.1863, 0.0969, 0.8501], ["Se", "4e", 0.312, 0.608, 0.1516]], "relaxed_in": "r²SCAN+rVV10", "starting_structure": "a calculated one from the Alexandria database"}, "values": {"mean_charges_e": {"Au": -0.08, "As": 0.35, "Se": -0.27}, "mean_basin_volumes_Å3": {"Au": 23.1, "As": 22.0, "Se": 25.1}}, "ground_state": {"method": "r²SCAN+rVV10", "program": "our DFT code", "energy_above_hull_meV_per_atom": 21, "magnetic_order": "none"}, "notes_on_the_results": {"notes": ["The remaining notes are on the crystal's structure and ground state.", "At its size, the gap in r²SCAN+rVV10 is typically 20 to 40% too narrow, by our tests, and can be under half the real one."]}, "run_times": {"this_property": ["Our DFT code, r²SCAN+rVV10 single point with Bader charges (12 atoms, 150 k-points): 16 s on 16 vCPUs (AMD EPYC)."]}}